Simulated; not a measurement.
{"formula": "Ba2ZnAl2", "space_group": "Immm", "property": "Bader charges", "method": {"name": "r²SCAN, with Bader's analysis of the density", "program": "our DFT code", "known_error": "In our tests on over 100 crystals, our DFT code's and VASP's mean charges of an element differed by 0.01 e in the median, and by about 0.3 e at most, in perchlorates, where our DFT code's match a calculation with all the electrons."}, "notes": ["A Bader charge is not an oxidation state: in a salt it's usually smaller, and in an alloy it also counts how the atoms share the space.", "Our own script averages the atoms' charges, and gives any maximum of the density on a bond between two like atoms of a non-metal or metalloid to those atoms.", "Electrons between the atoms, as in an electride, count as an atom's unless the density has a maximum there."], "caution": "The crystal's structure or ground state is in some doubt; see the notes after the results.", "values": {"mean_charges_e": {"Ba": 1.09, "Zn": -1.56, "Al": -0.31}, "mean_basin_volumes_Å3": {"Ba": 33.1, "Zn": 33.8, "Al": 30.9}}, "structure": {"cell": {"a": 4.341, "b": 7.146, "c": 10.434}, "sites": [["Ba", "4i", 0, 0, 0.3218], ["Zn", "2b", 0, 0.5, 0.5], ["Al", "4g", 0, 0.1877, 0]], "relaxed_in": "r²SCAN", "starting_structure": "a calculated one from the Alexandria database"}, "ground_state": {"method": "r²SCAN", "program": "our DFT code", "energy_above_hull_meV_per_atom": 61, "magnetic_order": "ferromagnetic", "kind_of_order_is_decided_in_this_method": false}, "notes_on_the_results": {"notes": ["The remaining notes are on the crystal's structure and ground state.", "The magnetic order is undecided, since a rougher run with opposed spins, which are slight within the atomic spheres, ended near or below parallel spins and wasn't followed up. DFT often gives a metal weak moments that the real one lacks, so this one's may not be real."]}, "run_times": {"this_property": ["Our DFT code, r²SCAN single point with Bader charges (5 atoms, 576 k-points, spin-polarised): 40 s on 4 vCPUs (AMD EPYC)."]}}